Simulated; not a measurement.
{"formula": "BS2", "space_group": "P2_1/c", "property": "Seebeck coefficient against doping and temperature", "of": {"carriers": "holes"}, "method": {"name": "Boltzmann equation at a constant relaxation time, on HSE06's bands with spin–orbit coupling, as our own script fitted them to its levels and r²SCAN's", "program": "The DFT code and BoltzTraP2 26.3.1"}, "notes": ["BoltzTraP2 interpolated the bands from 331 k-points that symmetry leaves distinct, and misses further points near the edges by about 3 meV.", "Each mass is that of one parabolic band with as many holes and the same conductivity or Seebeck coefficient.", "While one sign of carrier conducts, the coefficient depends on how the relaxation time changes with energy, and not on its length. The second set of values has scattering in proportion to the density of states, which in doped crystals missed measurements by more, nearly always falling short, and sometimes had the wrong sign.", "The highest power factor is sought among the dopings of 10¹⁷ to 10²¹ per cm³ that give the coefficient the carriers' own sign, and leave the Fermi level within 0.5 eV of the gap.", "Doping only moves the Fermi level in the static crystal's bands, which is crude at 10²¹ per cm³. Phonon drag and polarons are left out, and whether the crystal can be so doped or so heated isn't calculated.", "The remaining notes are on the crystal's structure and ground state.", "The gap in r²SCAN+rVV10 is typically 20 to 30% too narrow, by our tests."], "caution": "Some of these results are doubtful; see the notes after them.", "values": {"seebeck_coefficient_microvolt_per_K": null}, "structure": {"cell": {"a": 6.806, "b": 10.544, "c": 7.683, "beta": 117.68}, "sites": [["B", "4e", 0.02, 0.1344, 0.2516], ["B", "4e", 0.1728, 0.6334, 0.7655], ["S", "4e", 0.0832, 0.1977, 0.759], ["S", "4e", 0.2451, 0.5857, 0.2753], ["S", "4e", 0.245, 0.0329, 0.2728], ["S", "4e", 0.3886, 0.7393, 0.7845]], "relaxed_in": "r²SCAN+rVV10", "starting_structure": "a calculated one from the Materials Cloud three-dimensional crystals database, as copied in the data set Massive Atomic Diversity"}, "ground_state": {"method": "r²SCAN+rVV10", "program": "dft", "energy_above_hull_meV_per_atom": 0, "magnetic_order": "none"}, "notes_on_the_results": {"notes": ["The fit to HSE06's levels misses by more than our check allows. So the figures are only a guide, and aren't counted as this crystal's values.", "The bands are r²SCAN's, corrected by a fit to HSE06's own levels at 60 k-points. Near the edges the fit misses a point that is left out of it by about 32 meV, on average.", "The bands have a gap of 3.27 eV, against a gap of 2.64 eV in r²SCAN with spin–orbit coupling.", "Within 0.3 eV of their top, the valence bands have maxima at Γ (one valley). Near the conduction band's bottom the fit misses one of HSE06's own levels by 103 meV.", "The values without an axis are for grains of all orientations side by side. In so low a symmetry the axes are the conductivity's principal ones, which are found anew at each doping and temperature. It can conduct under 5% as well along the third as it does at best, so the coefficient there is of little use."], "on_the_method": {"known_error": "In our only tests with gaps over 1 eV in r²SCAN, on three oxides and TiCoSb, whose gaps reach 2.2 eV, it fell short of all 14 measured coefficients, typically by a third."}}, "run_times": {"this_property": ["r²SCAN single point (24 atoms, 24 k-points): 14 s on 4 vCPUs (AMD EPYC).", "r²SCAN single point (24 atoms, 90 k-points): 12 s on 16 vCPUs (AMD EPYC).", "r²SCAN single point with band energies, 3 runs (24 atoms, 24 k-points): from 9 s (bands at 43 k-points) to 16 s (bands at 73 k-points) on 16 vCPUs (AMD EPYC), summing to 35 s.", "r²SCAN+SOC single point with band energies, 8 runs (24 atoms, 24 k-points): from 18 s (bands at 6 k-points) to 88 s (bands at 97 k-points) on 16 vCPUs (AMD EPYC), summing to 6.4 min.", "Gaussian-process model of a hybrid's correction to the bands, 5 runs: 2 to 3 s each on 4 vCPUs, summing to 12 s.", "HSE06+SOC single point with band energies, 4 runs (24 atoms, 10 k-points, light settings): from 2.5 min (bands at 12 k-points) to 5.0 min (bands at 18 k-points) on 32 vCPUs (AMD EPYC), summing to 13 min.", "BoltzTraP2, band interpolation and Boltzmann transport (24 atoms, 14 bands, 331 irreducible k-points): 5 s on 4 vCPUs (AMD EPYC).", "BoltzTraP2, band interpolation and search for valleys (24 atoms, 14 bands, 331 irreducible k-points): 3 s on 4 vCPUs (AMD EPYC).", "Together these used 9.0 vCPU-hours."]}}